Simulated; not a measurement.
{"formula": "Zr4AlGe", "space_group": "P4/mcc", "property": "Bader charges", "method": {"name": "r²SCAN, with Bader's analysis of the density", "program": "our DFT code", "known_error": "In our tests on over 100 crystals, our DFT code's and VASP's mean charges of an element differed by 0.01 e in the median, and by about 0.3 e at most, in perchlorates, where our DFT code's match a calculation with all the electrons."}, "notes": ["A Bader charge is not an oxidation state: in a salt it's usually smaller, and in an alloy it also counts how the atoms share the space.", "Our own script averages the atoms' charges, and gives any maximum of the density on a bond between two like atoms of a non-metal or metalloid to those atoms.", "Electrons between the atoms, as in an electride, count as an atom's unless the density has a maximum there."], "structure": {"cell": {"a": 6.727, "c": 5.439}, "sites": [["Zr", "8m", 0.1565, 0.3492, 0], ["Al", "2a", 0, 0, 0.25], ["Ge", "2c", 0.5, 0.5, 0.25]], "relaxed_in": "r²SCAN", "starting_structure": "a calculated one from the Alexandria database"}, "values": {"mean_charges_e": {"Zr": 0.74, "Al": -1.35, "Ge": -1.61}, "mean_basin_volumes_Å3": {"Zr": 19.4, "Al": 22.5, "Ge": 22.8}}, "ground_state": {"method": "r²SCAN", "program": "our DFT code", "energy_above_hull_meV_per_atom": 21, "magnetic_order": "none"}, "run_times": {"this_property": ["Our DFT code, r²SCAN single point with Bader charges (12 atoms, 360 k-points): 40 s on 4 vCPUs (AMD EPYC)."]}}